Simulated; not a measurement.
{"series": "XPS shifts: oxygen vacancies in amorphous InGaZnO₄ (cooled at 270 K/ps)", "what_changes": "the site", "about": "These values are gathered from the members' own records, and the series may have further members that aren't given here. A pair of members is compared in the methods that have both. The methods disagree on it if two put it in opposite orders, each by more than any stated margin, and it's otherwise too close to tell if one is within that margin. Signs are counted likewise. A percentage is null where the mean size is within the margin. Agreement between methods doesn't show that they're right.", "quantities": [{"quantity": "the change from the perfect film in the mean initial-state shift of the O within 4 Å of the defect at charge 0, in eV", "methods_and_checks": ["Plane-wave PAW DFT in VASP 6.6.1, with the potentials In_d, Ga_d_GW, Zn, O and H, at 450 eV, in a periodic amorphous cell of about 72 metal atoms, made self-consistent at the one k-point (¼, ¼, ¼). Each run begins with a rough one in PBEsol, which in a charged cell gives a BRMIX warning, as it starts from neutral atoms. Every run is a single point at a structure that r²SCAN relaxed in our DFT code, in a cell that a learned potential had quenched. A defect's structure is a minimum from a search about one site. It needn't be the lowest there, nor its charge the stable one. Its O are matched to the perfect film's by the least movement, which also names any vacant site, and a distance from the defect is from the nearest of that site and its H. r²SCAN and LAK are meta-GGAs, and HSE06 is a screened hybrid. A shift is a core electron's binding energy, as XPS sees it, less its element's mean in the perfect cell. An initial-state shift has no hole, and is that of the depth of r²SCAN's 1s level, for the metals too. A shift with the hole comes from the cost in total energy of taking an electron from one atom's O 1s, In 3d, Ga 2p or Zn 2p shell and out of the cell, while the valence electrons relax, without spin, and the atoms and the other core electrons are held. That cost less the 1s level's depth is set against its mean over eight O, or two atoms of that metal, drawn at random from the perfect cell, and the difference is added to the initial-state shift. A defect's cell is aligned with the perfect one on the levels of the half of the atoms that lie furthest from the defect. The atoms described are any hydroxyl's O, the nearest metal to any H on metal and, where electrons are trapped, the nearby metal or pair of metals whose spheres gain most s electrons in r²SCAN. Beside an H, those must also match the metals that hold the electrons in our DFT code. If that leaves no O or no metal, the most changed one is added, which is that within 4 Å whose 1s level the defect moves most, up or down. In, Ga and Zn count as bonded to O within 2.65, 2.35 and 2.5 Å, and to H within 2.45, 2.2 and 2.25, and H to O within 1.3. An initial-state shift can have the wrong sign beside a defect: in our first 450 or so defects, r²SCAN's hole added 0.4 to 1.0 eV at a hydroxyl, and took 0.3 to 1.0 eV from a metal with trapped electrons, 0.2 ± 0.1 from a hydride's metal and 0.1 ± 0.2 from an O beside a vacancy. The few drawn atoms leave the zero of the shifts with a hole unsure by about 0.04 eV, or 8% of a shift of 0.5 eV. In five defects' cells, a cutoff of 600 eV or four k-points moved r²SCAN's shifts by at most 0.01 eV, or 2% of their mean size. Between gases, such shifts were within about 5% of those of PySCF with all electrons, though each metal had only two or three gases. No larger cell was tried, and no second code has repeated a film. Against hydroxyls' measured O 1s shifts in eight crystalline hydroxides and oxyhydroxides, r²SCAN's were 14% (0.16 eV) off on average, mostly too small, which passes our bar of 25%. LAK's and HSE06's were 12% off. In amorphous InGaZnO₄, ZnGa₂O₄ and ZnAl₂O₄, seven separations of O 1s from a metal's line, less the same in that metal's own oxide, were 92% (0.23 eV) off in r²SCAN, which misses that bar, though the sources themselves scatter by 0.1 to 0.3 eV. The shifts of metal–metal bonds in GaSe and InSe had the right sign and were 33% too small, but are too few for a test. No shift at a vacancy or a hydride was checked."], "members": [{"member": "cell 1, site 118", "r²SCAN": 0.09}, {"member": "cell 1, site 146", "r²SCAN": 0.06}, {"member": "cell 1, site 158", "r²SCAN": 0.13}, {"member": "cell 1, site 88", "r²SCAN": 0.02}, {"member": "cell 2, site 107"}, {"member": "cell 2, site 133", "note": "Its form leaves a lasting rearrangement of the film."}, {"member": "cell 2, site 146", "r²SCAN": 0.04}, {"member": "cell 2, site 153", "note": "Its form leaves a lasting rearrangement of the film. Its form relaxes to another structure in HSE06.", "r²SCAN": 0.06}, {"member": "cell 3, site 101", "note": "Its form relaxes to another structure in HSE06."}, {"member": "cell 3, site 121", "r²SCAN": 0.06}, {"member": "cell 3, site 167", "r²SCAN": 0.03}, {"member": "cell 3, site 91"}, {"member": "cell 4, site 121", "r²SCAN": 0.11}, {"member": "cell 4, site 136", "note": "Its form relaxes to another structure in HSE06.", "r²SCAN": -0.03}, {"member": "cell 4, site 79", "r²SCAN": 0.03}, {"member": "cell 4, site 84", "r²SCAN": -0.02}, {"member": "cell 5, site 112", "note": "Its form leaves a lasting rearrangement of the film.", "r²SCAN": 0.19}, {"member": "cell 5, site 114", "note": "Its form leaves a lasting rearrangement of the film.", "r²SCAN": 0.13}, {"member": "cell 5, site 122", "r²SCAN": 0.19}, {"member": "cell 5, site 145", "r²SCAN": 0.05}, {"member": "cell 6, site 100", "r²SCAN": -0.01}, {"member": "cell 6, site 118", "note": "Its form leaves a lasting rearrangement of the film.", "r²SCAN": -0.35}, {"member": "cell 6, site 136", "note": "Its form leaves a lasting rearrangement of the film.", "r²SCAN": 0.21}, {"member": "cell 6, site 80", "r²SCAN": 0.01}, {"member": "cell 7, site 137", "note": "Its form leaves a lasting rearrangement of the film. Its form relaxes to another structure in HSE06.", "r²SCAN": -0.03}, {"member": "cell 7, site 145", "note": "Its form leaves a lasting rearrangement of the film."}, {"member": "cell 7, site 154", "note": "Its form is shallow in r²SCAN, and may ionise in a larger cell.", "r²SCAN": 0.05}, {"member": "cell 7, site 73", "note": "Its form relaxes to another structure in HSE06.", "r²SCAN": 0.03}, {"member": "cell 8, site 107", "r²SCAN": 0.01}, {"member": "cell 8, site 125"}, {"member": "cell 8, site 156", "r²SCAN": 0.01}, {"member": "cell 8, site 81", "r²SCAN": -0.01}]}, {"quantity": "the change from the perfect film in the number of the cell's O with an initial-state shift of over +0.8 eV at charge 0", "methods_and_checks": ["Plane-wave PAW DFT in VASP 6.6.1, with the potentials In_d, Ga_d_GW, Zn, O and H, at 450 eV, in a periodic amorphous cell of about 72 metal atoms, made self-consistent at the one k-point (¼, ¼, ¼). Each run begins with a rough one in PBEsol, which in a charged cell gives a BRMIX warning, as it starts from neutral atoms. Every run is a single point at a structure that r²SCAN relaxed in our DFT code, in a cell that a learned potential had quenched. A defect's structure is a minimum from a search about one site. It needn't be the lowest there, nor its charge the stable one. Its O are matched to the perfect film's by the least movement, which also names any vacant site, and a distance from the defect is from the nearest of that site and its H. r²SCAN and LAK are meta-GGAs, and HSE06 is a screened hybrid. A shift is a core electron's binding energy, as XPS sees it, less its element's mean in the perfect cell. An initial-state shift has no hole, and is that of the depth of r²SCAN's 1s level, for the metals too. A shift with the hole comes from the cost in total energy of taking an electron from one atom's O 1s, In 3d, Ga 2p or Zn 2p shell and out of the cell, while the valence electrons relax, without spin, and the atoms and the other core electrons are held. That cost less the 1s level's depth is set against its mean over eight O, or two atoms of that metal, drawn at random from the perfect cell, and the difference is added to the initial-state shift. A defect's cell is aligned with the perfect one on the levels of the half of the atoms that lie furthest from the defect. The atoms described are any hydroxyl's O, the nearest metal to any H on metal and, where electrons are trapped, the nearby metal or pair of metals whose spheres gain most s electrons in r²SCAN. Beside an H, those must also match the metals that hold the electrons in our DFT code. If that leaves no O or no metal, the most changed one is added, which is that within 4 Å whose 1s level the defect moves most, up or down. In, Ga and Zn count as bonded to O within 2.65, 2.35 and 2.5 Å, and to H within 2.45, 2.2 and 2.25, and H to O within 1.3. An initial-state shift can have the wrong sign beside a defect: in our first 450 or so defects, r²SCAN's hole added 0.4 to 1.0 eV at a hydroxyl, and took 0.3 to 1.0 eV from a metal with trapped electrons, 0.2 ± 0.1 from a hydride's metal and 0.1 ± 0.2 from an O beside a vacancy. The few drawn atoms leave the zero of the shifts with a hole unsure by about 0.04 eV, or 8% of a shift of 0.5 eV. In five defects' cells, a cutoff of 600 eV or four k-points moved r²SCAN's shifts by at most 0.01 eV, or 2% of their mean size. Between gases, such shifts were within about 5% of those of PySCF with all electrons, though each metal had only two or three gases. No larger cell was tried, and no second code has repeated a film. Against hydroxyls' measured O 1s shifts in eight crystalline hydroxides and oxyhydroxides, r²SCAN's were 14% (0.16 eV) off on average, mostly too small, which passes our bar of 25%. LAK's and HSE06's were 12% off. In amorphous InGaZnO₄, ZnGa₂O₄ and ZnAl₂O₄, seven separations of O 1s from a metal's line, less the same in that metal's own oxide, were 92% (0.23 eV) off in r²SCAN, which misses that bar, though the sources themselves scatter by 0.1 to 0.3 eV. The shifts of metal–metal bonds in GaSe and InSe had the right sign and were 33% too small, but are too few for a test. No shift at a vacancy or a hydride was checked."], "members": [{"member": "cell 1, site 118", "r²SCAN": -1.0}, {"member": "cell 1, site 146", "r²SCAN": 0.0}, {"member": "cell 1, site 158", "r²SCAN": 1.0}, {"member": "cell 1, site 88", "r²SCAN": 1.0}, {"member": "cell 2, site 107", "r²SCAN": -1.0}, {"member": "cell 2, site 133", "note": "Its form leaves a lasting rearrangement of the film.", "r²SCAN": -1.0}, {"member": "cell 2, site 146", "r²SCAN": 0.0}, {"member": "cell 2, site 153", "note": "Its form leaves a lasting rearrangement of the film. Its form relaxes to another structure in HSE06.", "r²SCAN": 1.0}, {"member": "cell 3, site 101", "note": "Its form relaxes to another structure in HSE06.", "r²SCAN": -4.0}, {"member": "cell 3, site 121", "r²SCAN": 0.0}, {"member": "cell 3, site 167", "r²SCAN": -1.0}, {"member": "cell 3, site 91", "r²SCAN": -1.0}, {"member": "cell 4, site 121", "r²SCAN": 0.0}, {"member": "cell 4, site 136", "note": "Its form relaxes to another structure in HSE06.", "r²SCAN": -1.0}, {"member": "cell 4, site 79", "r²SCAN": 0.0}, {"member": "cell 4, site 84", "r²SCAN": 0.0}, {"member": "cell 5, site 112", "note": "Its form leaves a lasting rearrangement of the film.", "r²SCAN": 1.0}, {"member": "cell 5, site 114", "note": "Its form leaves a lasting rearrangement of the film.", "r²SCAN": 0.0}, {"member": "cell 5, site 122", "r²SCAN": 1.0}, {"member": "cell 5, site 145", "r²SCAN": 0.0}, {"member": "cell 6, site 100", "r²SCAN": -1.0}, {"member": "cell 6, site 118", "note": "Its form leaves a lasting rearrangement of the film.", "r²SCAN": -1.0}, {"member": "cell 6, site 136", "note": "Its form leaves a lasting rearrangement of the film.", "r²SCAN": 0.0}, {"member": "cell 6, site 80", "r²SCAN": 0.0}, {"member": "cell 7, site 137", "note": "Its form leaves a lasting rearrangement of the film. Its form relaxes to another structure in HSE06.", "r²SCAN": 0.0}, {"member": "cell 7, site 145", "note": "Its form leaves a lasting rearrangement of the film.", "r²SCAN": 0.0}, {"member": "cell 7, site 154", "note": "Its form is shallow in r²SCAN, and may ionise in a larger cell.", "r²SCAN": 0.0}, {"member": "cell 7, site 73", "note": "Its form relaxes to another structure in HSE06.", "r²SCAN": 0.0}, {"member": "cell 8, site 107", "r²SCAN": 0.0}, {"member": "cell 8, site 125", "r²SCAN": 0.0}, {"member": "cell 8, site 156", "r²SCAN": 0.0}, {"member": "cell 8, site 81", "r²SCAN": -1.0}]}, {"quantity": "the change from the perfect film in the mean initial-state shift of the O within 4 Å of the defect at charge +2, in eV", "methods_and_checks": ["Plane-wave PAW DFT in VASP 6.6.1, with the potentials In_d, Ga_d_GW, Zn, O and H, at 450 eV, in a periodic amorphous cell of about 72 metal atoms, made self-consistent at the one k-point (¼, ¼, ¼). Each run begins with a rough one in PBEsol, which in a charged cell gives a BRMIX warning, as it starts from neutral atoms. Every run is a single point at a structure that r²SCAN relaxed in our DFT code, in a cell that a learned potential had quenched. A defect's structure is a minimum from a search about one site. It needn't be the lowest there, nor its charge the stable one. Its O are matched to the perfect film's by the least movement, which also names any vacant site, and a distance from the defect is from the nearest of that site and its H. r²SCAN and LAK are meta-GGAs, and HSE06 is a screened hybrid. A shift is a core electron's binding energy, as XPS sees it, less its element's mean in the perfect cell. An initial-state shift has no hole, and is that of the depth of r²SCAN's 1s level, for the metals too. A shift with the hole comes from the cost in total energy of taking an electron from one atom's O 1s, In 3d, Ga 2p or Zn 2p shell and out of the cell, while the valence electrons relax, without spin, and the atoms and the other core electrons are held. That cost less the 1s level's depth is set against its mean over eight O, or two atoms of that metal, drawn at random from the perfect cell, and the difference is added to the initial-state shift. A defect's cell is aligned with the perfect one on the levels of the half of the atoms that lie furthest from the defect. The atoms described are any hydroxyl's O, the nearest metal to any H on metal and, where electrons are trapped, the nearby metal or pair of metals whose spheres gain most s electrons in r²SCAN. Beside an H, those must also match the metals that hold the electrons in our DFT code. If that leaves no O or no metal, the most changed one is added, which is that within 4 Å whose 1s level the defect moves most, up or down. In, Ga and Zn count as bonded to O within 2.65, 2.35 and 2.5 Å, and to H within 2.45, 2.2 and 2.25, and H to O within 1.3. An initial-state shift can have the wrong sign beside a defect: in our first 450 or so defects, r²SCAN's hole added 0.4 to 1.0 eV at a hydroxyl, and took 0.3 to 1.0 eV from a metal with trapped electrons, 0.2 ± 0.1 from a hydride's metal and 0.1 ± 0.2 from an O beside a vacancy. The few drawn atoms leave the zero of the shifts with a hole unsure by about 0.04 eV, or 8% of a shift of 0.5 eV. In five defects' cells, a cutoff of 600 eV or four k-points moved r²SCAN's shifts by at most 0.01 eV, or 2% of their mean size. Between gases, such shifts were within about 5% of those of PySCF with all electrons, though each metal had only two or three gases. No larger cell was tried, and no second code has repeated a film. Against hydroxyls' measured O 1s shifts in eight crystalline hydroxides and oxyhydroxides, r²SCAN's were 14% (0.16 eV) off on average, mostly too small, which passes our bar of 25%. LAK's and HSE06's were 12% off. In amorphous InGaZnO₄, ZnGa₂O₄ and ZnAl₂O₄, seven separations of O 1s from a metal's line, less the same in that metal's own oxide, were 92% (0.23 eV) off in r²SCAN, which misses that bar, though the sources themselves scatter by 0.1 to 0.3 eV. The shifts of metal–metal bonds in GaSe and InSe had the right sign and were 33% too small, but are too few for a test. No shift at a vacancy or a hydride was checked."], "members": [{"member": "cell 1, site 118", "r²SCAN": 0.23}, {"member": "cell 1, site 146", "note": "Its form leaves a lasting rearrangement of the film.", "r²SCAN": 0.01}, {"member": "cell 1, site 158", "note": "Its form leaves a lasting rearrangement of the film.", "r²SCAN": 0.06}, {"member": "cell 1, site 88"}, {"member": "cell 2, site 107", "note": "Its form relaxes to another structure in HSE06.", "r²SCAN": 0.32}, {"member": "cell 2, site 133", "r²SCAN": 0.05}, {"member": "cell 2, site 146", "r²SCAN": -0.1}, {"member": "cell 2, site 153", "note": "Its form leaves a lasting rearrangement of the film. Its form lies over another that a wider search found at its site."}, {"member": "cell 2, site 153, from a later search", "note": "Its form leaves a lasting rearrangement of the film."}, {"member": "cell 3, site 101", "note": "Its form lies over another that a wider search found at its site.", "r²SCAN": 0.41}, {"note": "Its form lies over another that a wider search found at its site.", "r²SCAN": 0.22}, {"member": "cell 3, site 121"}, {"member": "cell 3, site 167", "note": "Its form relaxes to another structure in HSE06.", "r²SCAN": 0.05}, {"member": "cell 3, site 91", "r²SCAN": 0.08}, {"member": "cell 4, site 121"}, {"member": "cell 4, site 136", "r²SCAN": 0.04}, {"member": "cell 4, site 79", "r²SCAN": 0.19}, {"member": "cell 4, site 84", "note": "Its form leaves a lasting rearrangement of the film.", "r²SCAN": 0.09}, {"member": "cell 5, site 112", "note": "Its form leaves a lasting rearrangement of the film.", "r²SCAN": 0.36}, {"member": "cell 5, site 114", "note": "Its form leaves a lasting rearrangement of the film."}, {"member": "cell 5, site 122", "r²SCAN": 0.45}, {"member": "cell 5, site 145", "r²SCAN": 0.3}, {"member": "cell 6, site 100", "r²SCAN": 0.19}, {"member": "cell 6, site 118", "note": "Its form leaves a lasting rearrangement of the film.", "r²SCAN": -0.13}, {"member": "cell 6, site 136", "note": "Its form leaves a lasting rearrangement of the film."}, {"member": "cell 6, site 80"}, {"member": "cell 7, site 137", "note": "Its form leaves a lasting rearrangement of the film.", "r²SCAN": 0.21}, {"member": "cell 7, site 145", "note": "Its form leaves a lasting rearrangement of the film.", "r²SCAN": 0.11}, {"member": "cell 7, site 154", "note": "Its form leaves a lasting rearrangement of the film.", "r²SCAN": 0.24}, {"member": "cell 7, site 73", "note": "Its form leaves a lasting rearrangement of the film. Its form lies over another that a wider search found at its site.", "r²SCAN": 0.2}, {"member": "cell 8, site 107", "note": "Its form leaves a lasting rearrangement of the film."}, {"member": "cell 8, site 125", "r²SCAN": 0.23}, {"member": "cell 8, site 156"}, {"member": "cell 8, site 81", "note": "Its form leaves a lasting rearrangement of the film. Its form relaxes to another structure in HSE06.", "r²SCAN": -0.02}]}, {"quantity": "the change from the perfect film in the number of the cell's O with an initial-state shift of over +0.8 eV at charge +2", "methods_and_checks": ["Plane-wave PAW DFT in VASP 6.6.1, with the potentials In_d, Ga_d_GW, Zn, O and H, at 450 eV, in a periodic amorphous cell of about 72 metal atoms, made self-consistent at the one k-point (¼, ¼, ¼). Each run begins with a rough one in PBEsol, which in a charged cell gives a BRMIX warning, as it starts from neutral atoms. Every run is a single point at a structure that r²SCAN relaxed in our DFT code, in a cell that a learned potential had quenched. A defect's structure is a minimum from a search about one site. It needn't be the lowest there, nor its charge the stable one. Its O are matched to the perfect film's by the least movement, which also names any vacant site, and a distance from the defect is from the nearest of that site and its H. r²SCAN and LAK are meta-GGAs, and HSE06 is a screened hybrid. A shift is a core electron's binding energy, as XPS sees it, less its element's mean in the perfect cell. An initial-state shift has no hole, and is that of the depth of r²SCAN's 1s level, for the metals too. A shift with the hole comes from the cost in total energy of taking an electron from one atom's O 1s, In 3d, Ga 2p or Zn 2p shell and out of the cell, while the valence electrons relax, without spin, and the atoms and the other core electrons are held. That cost less the 1s level's depth is set against its mean over eight O, or two atoms of that metal, drawn at random from the perfect cell, and the difference is added to the initial-state shift. A defect's cell is aligned with the perfect one on the levels of the half of the atoms that lie furthest from the defect. The atoms described are any hydroxyl's O, the nearest metal to any H on metal and, where electrons are trapped, the nearby metal or pair of metals whose spheres gain most s electrons in r²SCAN. Beside an H, those must also match the metals that hold the electrons in our DFT code. If that leaves no O or no metal, the most changed one is added, which is that within 4 Å whose 1s level the defect moves most, up or down. In, Ga and Zn count as bonded to O within 2.65, 2.35 and 2.5 Å, and to H within 2.45, 2.2 and 2.25, and H to O within 1.3. An initial-state shift can have the wrong sign beside a defect: in our first 450 or so defects, r²SCAN's hole added 0.4 to 1.0 eV at a hydroxyl, and took 0.3 to 1.0 eV from a metal with trapped electrons, 0.2 ± 0.1 from a hydride's metal and 0.1 ± 0.2 from an O beside a vacancy. The few drawn atoms leave the zero of the shifts with a hole unsure by about 0.04 eV, or 8% of a shift of 0.5 eV. In five defects' cells, a cutoff of 600 eV or four k-points moved r²SCAN's shifts by at most 0.01 eV, or 2% of their mean size. Between gases, such shifts were within about 5% of those of PySCF with all electrons, though each metal had only two or three gases. No larger cell was tried, and no second code has repeated a film. Against hydroxyls' measured O 1s shifts in eight crystalline hydroxides and oxyhydroxides, r²SCAN's were 14% (0.16 eV) off on average, mostly too small, which passes our bar of 25%. LAK's and HSE06's were 12% off. In amorphous InGaZnO₄, ZnGa₂O₄ and ZnAl₂O₄, seven separations of O 1s from a metal's line, less the same in that metal's own oxide, were 92% (0.23 eV) off in r²SCAN, which misses that bar, though the sources themselves scatter by 0.1 to 0.3 eV. The shifts of metal–metal bonds in GaSe and InSe had the right sign and were 33% too small, but are too few for a test. No shift at a vacancy or a hydride was checked."], "members": [{"member": "cell 1, site 118", "r²SCAN": 2.0}, {"member": "cell 1, site 146", "note": "Its form leaves a lasting rearrangement of the film.", "r²SCAN": -1.0}, {"member": "cell 1, site 158", "note": "Its form leaves a lasting rearrangement of the film.", "r²SCAN": 1.0}, {"member": "cell 1, site 88", "r²SCAN": 0.0}, {"member": "cell 2, site 107", "note": "Its form relaxes to another structure in HSE06.", "r²SCAN": 4.0}, {"member": "cell 2, site 133", "r²SCAN": -1.0}, {"member": "cell 2, site 146", "r²SCAN": -3.0}, {"member": "cell 2, site 153", "note": "Its form leaves a lasting rearrangement of the film. Its form lies over another that a wider search found at its site.", "r²SCAN": 0.0}, {"member": "cell 2, site 153, from a later search", "note": "Its form leaves a lasting rearrangement of the film.", "r²SCAN": -1.0}, {"member": "cell 3, site 101", "note": "Its form lies over another that a wider search found at its site.", "r²SCAN": -1.0}, {"note": "Its form lies over another that a wider search found at its site.", "r²SCAN": 1.0}, {"member": "cell 3, site 121", "r²SCAN": 4.0}, {"member": "cell 3, site 167", "note": "Its form relaxes to another structure in HSE06.", "r²SCAN": -2.0}, {"member": "cell 3, site 91", "r²SCAN": -4.0}, {"member": "cell 4, site 121", "r²SCAN": -1.0}, {"member": "cell 4, site 136", "r²SCAN": 0.0}, {"member": "cell 4, site 79", "r²SCAN": 3.0}, {"member": "cell 4, site 84", "note": "Its form leaves a lasting rearrangement of the film.", "r²SCAN": 1.0}, {"member": "cell 5, site 112", "note": "Its form leaves a lasting rearrangement of the film.", "r²SCAN": 5.0}, {"member": "cell 5, site 114", "note": "Its form leaves a lasting rearrangement of the film.", "r²SCAN": 0.0}, {"member": "cell 5, site 122", "r²SCAN": 3.0}, {"member": "cell 5, site 145", "r²SCAN": 3.0}, {"member": "cell 6, site 100", "r²SCAN": 1.0}, {"member": "cell 6, site 118", "note": "Its form leaves a lasting rearrangement of the film.", "r²SCAN": 0.0}, {"member": "cell 6, site 136", "note": "Its form leaves a lasting rearrangement of the film.", "r²SCAN": 4.0}, {"member": "cell 6, site 80", "r²SCAN": 2.0}, {"member": "cell 7, site 137", "note": "Its form leaves a lasting rearrangement of the film.", "r²SCAN": 2.0}, {"member": "cell 7, site 145", "note": "Its form leaves a lasting rearrangement of the film.", "r²SCAN": 2.0}, {"member": "cell 7, site 154", "note": "Its form leaves a lasting rearrangement of the film.", "r²SCAN": 3.0}, {"member": "cell 7, site 73", "note": "Its form leaves a lasting rearrangement of the film. Its form lies over another that a wider search found at its site.", "r²SCAN": 3.0}, {"member": "cell 8, site 107", "note": "Its form leaves a lasting rearrangement of the film.", "r²SCAN": 1.0}, {"member": "cell 8, site 125", "r²SCAN": 0.0}, {"member": "cell 8, site 156", "r²SCAN": 3.0}, {"member": "cell 8, site 81", "note": "Its form leaves a lasting rearrangement of the film. Its form relaxes to another structure in HSE06.", "r²SCAN": -2.0}]}, {"quantity": "the Ga 2p shift of a metal with a share of the trapped electrons at charge 0, with the hole, in eV", "methods_and_checks": ["Plane-wave PAW DFT in VASP 6.6.1, with the potentials In_d, Ga_d_GW, Zn, O and H, at 450 eV, in a periodic amorphous cell of about 72 metal atoms, made self-consistent at the one k-point (¼, ¼, ¼). Each run begins with a rough one in PBEsol, which in a charged cell gives a BRMIX warning, as it starts from neutral atoms. Every run is a single point at a structure that r²SCAN relaxed in our DFT code, in a cell that a learned potential had quenched. A defect's structure is a minimum from a search about one site. It needn't be the lowest there, nor its charge the stable one. Its O are matched to the perfect film's by the least movement, which also names any vacant site, and a distance from the defect is from the nearest of that site and its H. r²SCAN and LAK are meta-GGAs, and HSE06 is a screened hybrid. A shift is a core electron's binding energy, as XPS sees it, less its element's mean in the perfect cell. An initial-state shift has no hole, and is that of the depth of r²SCAN's 1s level, for the metals too. A shift with the hole comes from the cost in total energy of taking an electron from one atom's O 1s, In 3d, Ga 2p or Zn 2p shell and out of the cell, while the valence electrons relax, without spin, and the atoms and the other core electrons are held. That cost less the 1s level's depth is set against its mean over eight O, or two atoms of that metal, drawn at random from the perfect cell, and the difference is added to the initial-state shift. A defect's cell is aligned with the perfect one on the levels of the half of the atoms that lie furthest from the defect. The atoms described are any hydroxyl's O, the nearest metal to any H on metal and, where electrons are trapped, the nearby metal or pair of metals whose spheres gain most s electrons in r²SCAN. Beside an H, those must also match the metals that hold the electrons in our DFT code. If that leaves no O or no metal, the most changed one is added, which is that within 4 Å whose 1s level the defect moves most, up or down. In, Ga and Zn count as bonded to O within 2.65, 2.35 and 2.5 Å, and to H within 2.45, 2.2 and 2.25, and H to O within 1.3. An initial-state shift can have the wrong sign beside a defect: in our first 450 or so defects, r²SCAN's hole added 0.4 to 1.0 eV at a hydroxyl, and took 0.3 to 1.0 eV from a metal with trapped electrons, 0.2 ± 0.1 from a hydride's metal and 0.1 ± 0.2 from an O beside a vacancy. The few drawn atoms leave the zero of the shifts with a hole unsure by about 0.04 eV, or 8% of a shift of 0.5 eV. In five defects' cells, a cutoff of 600 eV or four k-points moved r²SCAN's shifts by at most 0.01 eV, or 2% of their mean size. Between gases, such shifts were within about 5% of those of PySCF with all electrons, though each metal had only two or three gases. No larger cell was tried, and no second code has repeated a film. Against hydroxyls' measured O 1s shifts in eight crystalline hydroxides and oxyhydroxides, r²SCAN's were 14% (0.16 eV) off on average, mostly too small, which passes our bar of 25%. LAK's and HSE06's were 12% off. In amorphous InGaZnO₄, ZnGa₂O₄ and ZnAl₂O₄, seven separations of O 1s from a metal's line, less the same in that metal's own oxide, were 92% (0.23 eV) off in r²SCAN, which misses that bar, though the sources themselves scatter by 0.1 to 0.3 eV. The shifts of metal–metal bonds in GaSe and InSe had the right sign and were 33% too small, but are too few for a test. No shift at a vacancy or a hydride was checked."], "members": [{"member": "cell 1, site 118, Ga 39 (3 O)", "r²SCAN": -0.58, "LAK": -0.56, "HSE06": -0.63}, {"r²SCAN": -0.37, "LAK": -0.38, "HSE06": -0.43}, {"member": "cell 1, site 88, Ga 41 (3 O)", "r²SCAN": -0.43, "LAK": -0.45, "HSE06": -0.46}, {"r²SCAN": -0.78, "LAK": -0.81, "HSE06": -0.88}, {"note": "Its form leaves a lasting rearrangement of the film.", "r²SCAN": -0.55, "LAK": -0.56, "HSE06": -0.65}, {"r²SCAN": -0.46, "HSE06": -0.5}, {"member": "cell 2, site 153, Ga 37 (3 O)", "note": "Its form leaves a lasting rearrangement of the film. Its form relaxes to another structure in HSE06.", "r²SCAN": -0.9, "LAK": -0.91, "HSE06": -1.0}, {"member": "cell 3, site 91, Ga 37 (3 O)"}, {"r²SCAN": -0.37, "LAK": -0.42, "HSE06": -0.43}, {"member": "cell 4, site 79, Ga 26 (3 O)"}, {"member": "cell 4, site 84, Ga 37 (3 O)", "r²SCAN": -0.7}, {"note": "Its form leaves a lasting rearrangement of the film.", "r²SCAN": -0.19, "HSE06": -0.21}, {"member": "cell 5, site 122, Ga 31 (4 O)", "r²SCAN": -0.34, "LAK": -0.4, "HSE06": -0.37}, {"member": "cell 5, site 145, Ga 29 (4 O)", "LAK": -0.19}, {"r²SCAN": -0.58, "LAK": -0.65, "HSE06": -0.66}, {"member": "cell 6, site 118, Ga 27 (3 O)", "note": "Its form leaves a lasting rearrangement of the film.", "r²SCAN": -0.57, "LAK": -0.61, "HSE06": -0.61}, {"note": "Its form leaves a lasting rearrangement of the film.", "LAK": -0.4, "HSE06": -0.38}, {"note": "Its form leaves a lasting rearrangement of the film.", "r²SCAN": 0.08, "LAK": 0.07, "HSE06": 0.06}, {"member": "cell 7, site 154, Ga 27 (3 O)", "note": "Its form is shallow in r²SCAN, and may ionise in a larger cell.", "r²SCAN": -0.88, "LAK": -0.92, "HSE06": -1.01}]}, {"quantity": "the In 3d shift of the most changed metal within 4 Å at charge +2, with the hole, in eV", "methods_and_checks": ["Plane-wave PAW DFT in VASP 6.6.1, with the potentials In_d, Ga_d_GW, Zn, O and H, at 450 eV, in a periodic amorphous cell of about 72 metal atoms, made self-consistent at the one k-point (¼, ¼, ¼). Each run begins with a rough one in PBEsol, which in a charged cell gives a BRMIX warning, as it starts from neutral atoms. Every run is a single point at a structure that r²SCAN relaxed in our DFT code, in a cell that a learned potential had quenched. A defect's structure is a minimum from a search about one site. It needn't be the lowest there, nor its charge the stable one. Its O are matched to the perfect film's by the least movement, which also names any vacant site, and a distance from the defect is from the nearest of that site and its H. r²SCAN and LAK are meta-GGAs, and HSE06 is a screened hybrid. A shift is a core electron's binding energy, as XPS sees it, less its element's mean in the perfect cell. An initial-state shift has no hole, and is that of the depth of r²SCAN's 1s level, for the metals too. A shift with the hole comes from the cost in total energy of taking an electron from one atom's O 1s, In 3d, Ga 2p or Zn 2p shell and out of the cell, while the valence electrons relax, without spin, and the atoms and the other core electrons are held. That cost less the 1s level's depth is set against its mean over eight O, or two atoms of that metal, drawn at random from the perfect cell, and the difference is added to the initial-state shift. A defect's cell is aligned with the perfect one on the levels of the half of the atoms that lie furthest from the defect. The atoms described are any hydroxyl's O, the nearest metal to any H on metal and, where electrons are trapped, the nearby metal or pair of metals whose spheres gain most s electrons in r²SCAN. Beside an H, those must also match the metals that hold the electrons in our DFT code. If that leaves no O or no metal, the most changed one is added, which is that within 4 Å whose 1s level the defect moves most, up or down. In, Ga and Zn count as bonded to O within 2.65, 2.35 and 2.5 Å, and to H within 2.45, 2.2 and 2.25, and H to O within 1.3. An initial-state shift can have the wrong sign beside a defect: in our first 450 or so defects, r²SCAN's hole added 0.4 to 1.0 eV at a hydroxyl, and took 0.3 to 1.0 eV from a metal with trapped electrons, 0.2 ± 0.1 from a hydride's metal and 0.1 ± 0.2 from an O beside a vacancy. The few drawn atoms leave the zero of the shifts with a hole unsure by about 0.04 eV, or 8% of a shift of 0.5 eV. In five defects' cells, a cutoff of 600 eV or four k-points moved r²SCAN's shifts by at most 0.01 eV, or 2% of their mean size. Between gases, such shifts were within about 5% of those of PySCF with all electrons, though each metal had only two or three gases. No larger cell was tried, and no second code has repeated a film. Against hydroxyls' measured O 1s shifts in eight crystalline hydroxides and oxyhydroxides, r²SCAN's were 14% (0.16 eV) off on average, mostly too small, which passes our bar of 25%. LAK's and HSE06's were 12% off. In amorphous InGaZnO₄, ZnGa₂O₄ and ZnAl₂O₄, seven separations of O 1s from a metal's line, less the same in that metal's own oxide, were 92% (0.23 eV) off in r²SCAN, which misses that bar, though the sources themselves scatter by 0.1 to 0.3 eV. The shifts of metal–metal bonds in GaSe and InSe had the right sign and were 33% too small, but are too few for a test. No shift at a vacancy or a hydride was checked."], "members": [{"member": "cell 1, site 118, In 13 (4 O)", "r²SCAN": 0.68, "LAK": 0.67, "HSE06": 0.76}, {"member": "cell 1, site 158, In 12 (5 O)", "note": "Its form leaves a lasting rearrangement of the film.", "LAK": 0.16, "HSE06": 0.21}, {"member": "cell 1, site 88, In 18 (5 O)", "r²SCAN": 0.35, "LAK": 0.36, "HSE06": 0.39}, {"note": "Its form relaxes to another structure in HSE06.", "r²SCAN": 0.19, "LAK": 0.19, "HSE06": 0.2}, {"r²SCAN": 0.54, "LAK": 0.59, "HSE06": 0.56}, {"r²SCAN": 0.02, "LAK": 0.04, "HSE06": 0.02}, {"member": "cell 2, site 153, from a later search, In 0 (5 O)", "note": "Its form leaves a lasting rearrangement of the film.", "r²SCAN": 0.14, "LAK": 0.13, "HSE06": 0.14}, {"note": "Its form lies over another that a wider search found at its site.", "r²SCAN": 0.37, "LAK": 0.35, "HSE06": 0.45}, {"r²SCAN": 0.59, "LAK": 0.61, "HSE06": 0.62}, {"member": "cell 3, site 167, In 7 (6 O)", "note": "Its form relaxes to another structure in HSE06.", "LAK": 0.36, "HSE06": 0.36}, {"r²SCAN": 0.79, "HSE06": 0.88}, {"member": "cell 7, site 145, In 6 (4 O)", "note": "Its form leaves a lasting rearrangement of the film.", "r²SCAN": 0.63, "LAK": 0.59, "HSE06": 0.71}, {"r²SCAN": 0.85, "LAK": 0.83, "HSE06": 0.88}, {"member": "cell 8, site 81, In 11 (5 O)", "note": "Its form leaves a lasting rearrangement of the film. Its form relaxes to another structure in HSE06."}]}, {"quantity": "the In 3d shift of a metal with a share of the trapped electrons at charge 0, with the hole, in eV", "methods_and_checks": ["Plane-wave PAW DFT in VASP 6.6.1, with the potentials In_d, Ga_d_GW, Zn, O and H, at 450 eV, in a periodic amorphous cell of about 72 metal atoms, made self-consistent at the one k-point (¼, ¼, ¼). Each run begins with a rough one in PBEsol, which in a charged cell gives a BRMIX warning, as it starts from neutral atoms. Every run is a single point at a structure that r²SCAN relaxed in our DFT code, in a cell that a learned potential had quenched. A defect's structure is a minimum from a search about one site. It needn't be the lowest there, nor its charge the stable one. Its O are matched to the perfect film's by the least movement, which also names any vacant site, and a distance from the defect is from the nearest of that site and its H. r²SCAN and LAK are meta-GGAs, and HSE06 is a screened hybrid. A shift is a core electron's binding energy, as XPS sees it, less its element's mean in the perfect cell. An initial-state shift has no hole, and is that of the depth of r²SCAN's 1s level, for the metals too. A shift with the hole comes from the cost in total energy of taking an electron from one atom's O 1s, In 3d, Ga 2p or Zn 2p shell and out of the cell, while the valence electrons relax, without spin, and the atoms and the other core electrons are held. That cost less the 1s level's depth is set against its mean over eight O, or two atoms of that metal, drawn at random from the perfect cell, and the difference is added to the initial-state shift. A defect's cell is aligned with the perfect one on the levels of the half of the atoms that lie furthest from the defect. The atoms described are any hydroxyl's O, the nearest metal to any H on metal and, where electrons are trapped, the nearby metal or pair of metals whose spheres gain most s electrons in r²SCAN. Beside an H, those must also match the metals that hold the electrons in our DFT code. If that leaves no O or no metal, the most changed one is added, which is that within 4 Å whose 1s level the defect moves most, up or down. In, Ga and Zn count as bonded to O within 2.65, 2.35 and 2.5 Å, and to H within 2.45, 2.2 and 2.25, and H to O within 1.3. An initial-state shift can have the wrong sign beside a defect: in our first 450 or so defects, r²SCAN's hole added 0.4 to 1.0 eV at a hydroxyl, and took 0.3 to 1.0 eV from a metal with trapped electrons, 0.2 ± 0.1 from a hydride's metal and 0.1 ± 0.2 from an O beside a vacancy. The few drawn atoms leave the zero of the shifts with a hole unsure by about 0.04 eV, or 8% of a shift of 0.5 eV. In five defects' cells, a cutoff of 600 eV or four k-points moved r²SCAN's shifts by at most 0.01 eV, or 2% of their mean size. Between gases, such shifts were within about 5% of those of PySCF with all electrons, though each metal had only two or three gases. No larger cell was tried, and no second code has repeated a film. Against hydroxyls' measured O 1s shifts in eight crystalline hydroxides and oxyhydroxides, r²SCAN's were 14% (0.16 eV) off on average, mostly too small, which passes our bar of 25%. LAK's and HSE06's were 12% off. In amorphous InGaZnO₄, ZnGa₂O₄ and ZnAl₂O₄, seven separations of O 1s from a metal's line, less the same in that metal's own oxide, were 92% (0.23 eV) off in r²SCAN, which misses that bar, though the sources themselves scatter by 0.1 to 0.3 eV. The shifts of metal–metal bonds in GaSe and InSe had the right sign and were 33% too small, but are too few for a test. No shift at a vacancy or a hydride was checked."], "members": [{"member": "cell 1, site 118, In 17 (4 O)", "HSE06": -0.21}, {"LAK": -0.3, "HSE06": -0.42}, {"member": "cell 1, site 158, In 3 (4 O)", "r²SCAN": -0.45, "LAK": -0.45, "HSE06": -0.51}, {"member": "cell 1, site 88, In 1 (5 O)", "r²SCAN": -0.03, "LAK": -0.03, "HSE06": -0.08}, {"r²SCAN": -0.1, "LAK": -0.07, "HSE06": -0.19}, {"r²SCAN": -0.37, "LAK": -0.39, "HSE06": -0.42}, {"note": "Its form relaxes to another structure in HSE06.", "r²SCAN": -0.53, "LAK": -0.58, "HSE06": -0.6}, {"note": "Its form relaxes to another structure in HSE06.", "r²SCAN": -0.14, "LAK": -0.13, "HSE06": -0.21}, {"r²SCAN": 0.13, "LAK": 0.13, "HSE06": 0.1}, {"r²SCAN": -0.22, "LAK": -0.23}, {"member": "cell 3, site 167, In 7 (5 O)", "r²SCAN": -0.45, "LAK": -0.46, "HSE06": -0.54}, {"note": "Its form relaxes to another structure in HSE06.", "r²SCAN": 0.12, "LAK": 0.11, "HSE06": 0.1}, {"member": "cell 4, site 79, In 13 (5 O)", "r²SCAN": -0.13, "LAK": -0.14, "HSE06": -0.19}, {"member": "cell 5, site 112, In 13 (3 O)", "note": "Its form leaves a lasting rearrangement of the film.", "r²SCAN": -0.11, "LAK": -0.11, "HSE06": -0.14}, {"member": "cell 5, site 112, In 4 (4 O)", "note": "Its form leaves a lasting rearrangement of the film.", "LAK": -0.21}, {"member": "cell 5, site 122, In 0 (3 O)", "LAK": -0.2, "HSE06": -0.23}, {"member": "cell 5, site 145, In 10 (4 O)", "r²SCAN": -0.32, "LAK": -0.32, "HSE06": -0.35}, {"r²SCAN": -0.23}, {"member": "cell 6, site 118, In 19 (5 O)", "note": "Its form leaves a lasting rearrangement of the film.", "r²SCAN": -0.2, "LAK": -0.22}, {"member": "cell 6, site 80, In 11 (4 O)", "r²SCAN": -0.76, "LAK": -0.79, "HSE06": -0.88}, {"note": "Its form leaves a lasting rearrangement of the film. Its form relaxes to another structure in HSE06.", "r²SCAN": -0.22, "LAK": -0.21, "HSE06": -0.3}, {"member": "cell 7, site 145, In 6 (4 O)", "note": "Its form leaves a lasting rearrangement of the film.", "r²SCAN": -0.72, "LAK": -0.75, "HSE06": -0.83}, {"member": "cell 7, site 73, In 10 (3 O)", "note": "Its form relaxes to another structure in HSE06.", "r²SCAN": -0.65, "LAK": -0.66, "HSE06": -0.72}, {"member": "cell 7, site 73, In 2 (5 O)", "note": "Its form relaxes to another structure in HSE06.", "r²SCAN": -0.21, "LAK": -0.23}, {"member": "cell 8, site 125, In 20 (3 O)", "r²SCAN": 0.35, "LAK": 0.3, "HSE06": 0.37}, {"LAK": -0.32, "HSE06": -0.38}, {"member": "cell 8, site 81, In 1 (4 O)", "r²SCAN": -0.03, "LAK": -0.08, "HSE06": -0.07}, {"member": "cell 8, site 81, In 13 (3 O)", "LAK": 0.21}]}, {"quantity": "the O 1s shift of the most changed O within 4 Å at charge +2, with the hole, in eV", "methods_and_checks": ["Plane-wave PAW DFT in VASP 6.6.1, with the potentials In_d, Ga_d_GW, Zn, O and H, at 450 eV, in a periodic amorphous cell of about 72 metal atoms, made self-consistent at the one k-point (¼, ¼, ¼). Each run begins with a rough one in PBEsol, which in a charged cell gives a BRMIX warning, as it starts from neutral atoms. Every run is a single point at a structure that r²SCAN relaxed in our DFT code, in a cell that a learned potential had quenched. A defect's structure is a minimum from a search about one site. It needn't be the lowest there, nor its charge the stable one. Its O are matched to the perfect film's by the least movement, which also names any vacant site, and a distance from the defect is from the nearest of that site and its H. r²SCAN and LAK are meta-GGAs, and HSE06 is a screened hybrid. A shift is a core electron's binding energy, as XPS sees it, less its element's mean in the perfect cell. An initial-state shift has no hole, and is that of the depth of r²SCAN's 1s level, for the metals too. A shift with the hole comes from the cost in total energy of taking an electron from one atom's O 1s, In 3d, Ga 2p or Zn 2p shell and out of the cell, while the valence electrons relax, without spin, and the atoms and the other core electrons are held. That cost less the 1s level's depth is set against its mean over eight O, or two atoms of that metal, drawn at random from the perfect cell, and the difference is added to the initial-state shift. A defect's cell is aligned with the perfect one on the levels of the half of the atoms that lie furthest from the defect. The atoms described are any hydroxyl's O, the nearest metal to any H on metal and, where electrons are trapped, the nearby metal or pair of metals whose spheres gain most s electrons in r²SCAN. Beside an H, those must also match the metals that hold the electrons in our DFT code. If that leaves no O or no metal, the most changed one is added, which is that within 4 Å whose 1s level the defect moves most, up or down. In, Ga and Zn count as bonded to O within 2.65, 2.35 and 2.5 Å, and to H within 2.45, 2.2 and 2.25, and H to O within 1.3. An initial-state shift can have the wrong sign beside a defect: in our first 450 or so defects, r²SCAN's hole added 0.4 to 1.0 eV at a hydroxyl, and took 0.3 to 1.0 eV from a metal with trapped electrons, 0.2 ± 0.1 from a hydride's metal and 0.1 ± 0.2 from an O beside a vacancy. The few drawn atoms leave the zero of the shifts with a hole unsure by about 0.04 eV, or 8% of a shift of 0.5 eV. In five defects' cells, a cutoff of 600 eV or four k-points moved r²SCAN's shifts by at most 0.01 eV, or 2% of their mean size. Between gases, such shifts were within about 5% of those of PySCF with all electrons, though each metal had only two or three gases. No larger cell was tried, and no second code has repeated a film. Against hydroxyls' measured O 1s shifts in eight crystalline hydroxides and oxyhydroxides, r²SCAN's were 14% (0.16 eV) off on average, mostly too small, which passes our bar of 25%. LAK's and HSE06's were 12% off. In amorphous InGaZnO₄, ZnGa₂O₄ and ZnAl₂O₄, seven separations of O 1s from a metal's line, less the same in that metal's own oxide, were 92% (0.23 eV) off in r²SCAN, which misses that bar, though the sources themselves scatter by 0.1 to 0.3 eV. The shifts of metal–metal bonds in GaSe and InSe had the right sign and were 33% too small, but are too few for a test. No shift at a vacancy or a hydride was checked."], "members": [{"member": "cell 1, site 118, O 159 (Ga2Zn)", "r²SCAN": 1.03, "LAK": 1.04, "HSE06": 1.05}, {"note": "Its form leaves a lasting rearrangement of the film.", "r²SCAN": 0.32}, {"member": "cell 1, site 158, O 84 (InGaZn2)", "note": "Its form leaves a lasting rearrangement of the film.", "LAK": 0.76, "HSE06": 0.79}, {"member": "cell 1, site 88, O 159 (Ga2Zn)", "r²SCAN": 0.85, "LAK": 0.89, "HSE06": 0.87}, {"note": "Its form relaxes to another structure in HSE06.", "r²SCAN": 1.37, "LAK": 1.4, "HSE06": 1.44}, {"r²SCAN": 0.34, "HSE06": 0.36}, {"r²SCAN": -0.64, "LAK": -0.63, "HSE06": -0.63}, {"member": "cell 2, site 153, O 140 (In2Ga2)", "note": "Its form leaves a lasting rearrangement of the film. Its form lies over another that a wider search found at its site.", "r²SCAN": 1.03, "LAK": 1.06, "HSE06": 1.08}, {"note": "Its form leaves a lasting rearrangement of the film."}, {"note": "Its form lies over another that a wider search found at its site.", "r²SCAN": 0.11, "LAK": 0.07, "HSE06": 0.11}, {"note": "Its form lies over another that a wider search found at its site.", "r²SCAN": 1.13, "LAK": 1.15, "HSE06": 1.2}, {"r²SCAN": 0.78, "LAK": 0.75}, {"member": "cell 3, site 167, O 150 (InGaZn2)", "note": "Its form relaxes to another structure in HSE06.", "HSE06": 0.51}, {"member": "cell 3, site 91, O 150 (InZn2)", "r²SCAN": -0.94, "LAK": -0.99, "HSE06": -1.0}, {"r²SCAN": 0.52, "LAK": 0.53, "HSE06": 0.55}, {"r²SCAN": -0.06, "LAK": -0.07, "HSE06": -0.04}, {"member": "cell 4, site 79, O 106 (InGa2)", "r²SCAN": 1.27, "LAK": 1.32, "HSE06": 1.37}, {"member": "cell 4, site 84, O 89 (InGa2)", "note": "Its form leaves a lasting rearrangement of the film.", "r²SCAN": 1.16, "LAK": 1.19, "HSE06": 1.22}, {"member": "cell 5, site 112, O 78 (InGa2)", "note": "Its form leaves a lasting rearrangement of the film.", "r²SCAN": 1.09, "LAK": 1.12, "HSE06": 1.16}, {"note": "Its form leaves a lasting rearrangement of the film."}, {"member": "cell 5, site 122, O 88 (InGa2)", "r²SCAN": 1.01, "LAK": 1.07, "HSE06": 1.06}, {"member": "cell 5, site 145, O 127 (InGa2Zn)", "r²SCAN": 1.4, "LAK": 1.42, "HSE06": 1.47}, {"r²SCAN": 0.86, "LAK": 0.87, "HSE06": 0.89}, {"member": "cell 6, site 118, O 79 (In2Zn2)", "note": "Its form leaves a lasting rearrangement of the film.", "r²SCAN": 0.37, "LAK": 0.39, "HSE06": 0.39}, {"note": "Its form leaves a lasting rearrangement of the film.", "r²SCAN": 1.12, "LAK": 1.17, "HSE06": 1.17}, {"r²SCAN": 0.08, "LAK": 0.08, "HSE06": 0.08}, {"note": "Its form leaves a lasting rearrangement of the film.", "r²SCAN": 0.84, "LAK": 0.86, "HSE06": 0.9}, {"member": "cell 7, site 145, O 89 (In2Ga)", "note": "Its form leaves a lasting rearrangement of the film.", "r²SCAN": -0.05, "LAK": -0.02, "HSE06": -0.01}, {"member": "cell 7, site 154, O 140 (In2Zn2)", "note": "Its form leaves a lasting rearrangement of the film.", "r²SCAN": 0.19, "LAK": 0.19, "HSE06": 0.21}, {"member": "cell 7, site 73, O 111 (GaZn2)", "note": "Its form leaves a lasting rearrangement of the film. Its form lies over another that a wider search found at its site.", "r²SCAN": 0.48, "LAK": 0.5}, {"note": "Its form leaves a lasting rearrangement of the film.", "r²SCAN": 1.02, "LAK": 1.01, "HSE06": 1.03}, {"member": "cell 8, site 125, O 159 (InGa2)", "r²SCAN": 1.0, "LAK": 1.03, "HSE06": 1.02}, {"r²SCAN": 0.72, "LAK": 0.73, "HSE06": 0.76}, {"member": "cell 8, site 81, O 127 (In2Ga)", "note": "Its form leaves a lasting rearrangement of the film. Its form relaxes to another structure in HSE06.", "r²SCAN": -0.13, "LAK": -0.12, "HSE06": -0.14}]}, {"quantity": "the O 1s shift of the most changed O within 4 Å at charge 0, with the hole, in eV", "methods_and_checks": ["Plane-wave PAW DFT in VASP 6.6.1, with the potentials In_d, Ga_d_GW, Zn, O and H, at 450 eV, in a periodic amorphous cell of about 72 metal atoms, made self-consistent at the one k-point (¼, ¼, ¼). Each run begins with a rough one in PBEsol, which in a charged cell gives a BRMIX warning, as it starts from neutral atoms. Every run is a single point at a structure that r²SCAN relaxed in our DFT code, in a cell that a learned potential had quenched. A defect's structure is a minimum from a search about one site. It needn't be the lowest there, nor its charge the stable one. Its O are matched to the perfect film's by the least movement, which also names any vacant site, and a distance from the defect is from the nearest of that site and its H. r²SCAN and LAK are meta-GGAs, and HSE06 is a screened hybrid. A shift is a core electron's binding energy, as XPS sees it, less its element's mean in the perfect cell. An initial-state shift has no hole, and is that of the depth of r²SCAN's 1s level, for the metals too. A shift with the hole comes from the cost in total energy of taking an electron from one atom's O 1s, In 3d, Ga 2p or Zn 2p shell and out of the cell, while the valence electrons relax, without spin, and the atoms and the other core electrons are held. That cost less the 1s level's depth is set against its mean over eight O, or two atoms of that metal, drawn at random from the perfect cell, and the difference is added to the initial-state shift. A defect's cell is aligned with the perfect one on the levels of the half of the atoms that lie furthest from the defect. The atoms described are any hydroxyl's O, the nearest metal to any H on metal and, where electrons are trapped, the nearby metal or pair of metals whose spheres gain most s electrons in r²SCAN. Beside an H, those must also match the metals that hold the electrons in our DFT code. If that leaves no O or no metal, the most changed one is added, which is that within 4 Å whose 1s level the defect moves most, up or down. In, Ga and Zn count as bonded to O within 2.65, 2.35 and 2.5 Å, and to H within 2.45, 2.2 and 2.25, and H to O within 1.3. An initial-state shift can have the wrong sign beside a defect: in our first 450 or so defects, r²SCAN's hole added 0.4 to 1.0 eV at a hydroxyl, and took 0.3 to 1.0 eV from a metal with trapped electrons, 0.2 ± 0.1 from a hydride's metal and 0.1 ± 0.2 from an O beside a vacancy. The few drawn atoms leave the zero of the shifts with a hole unsure by about 0.04 eV, or 8% of a shift of 0.5 eV. In five defects' cells, a cutoff of 600 eV or four k-points moved r²SCAN's shifts by at most 0.01 eV, or 2% of their mean size. Between gases, such shifts were within about 5% of those of PySCF with all electrons, though each metal had only two or three gases. No larger cell was tried, and no second code has repeated a film. Against hydroxyls' measured O 1s shifts in eight crystalline hydroxides and oxyhydroxides, r²SCAN's were 14% (0.16 eV) off on average, mostly too small, which passes our bar of 25%. LAK's and HSE06's were 12% off. In amorphous InGaZnO₄, ZnGa₂O₄ and ZnAl₂O₄, seven separations of O 1s from a metal's line, less the same in that metal's own oxide, were 92% (0.23 eV) off in r²SCAN, which misses that bar, though the sources themselves scatter by 0.1 to 0.3 eV. The shifts of metal–metal bonds in GaSe and InSe had the right sign and were 33% too small, but are too few for a test. No shift at a vacancy or a hydride was checked."], "members": [{"member": "cell 1, site 118, O 83 (InZn3)", "r²SCAN": 0.37, "LAK": 0.32}, {"r²SCAN": -0.44, "HSE06": -0.53}, {"member": "cell 1, site 158, O 84 (InGaZn2)", "r²SCAN": 0.55, "LAK": 0.51, "HSE06": 0.55}, {"member": "cell 1, site 88, O 123 (In3)", "r²SCAN": -0.46, "HSE06": -0.46}, {"r²SCAN": -0.48, "LAK": -0.53, "HSE06": -0.53}, {"note": "Its form leaves a lasting rearrangement of the film.", "r²SCAN": -0.3, "LAK": -0.36, "HSE06": -0.36}, {"r²SCAN": -0.67, "LAK": -0.69, "HSE06": -0.7}, {"member": "cell 2, site 153, O 129 (In2Zn2)", "note": "Its form leaves a lasting rearrangement of the film. Its form relaxes to another structure in HSE06.", "r²SCAN": -0.35, "LAK": -0.39, "HSE06": -0.37}, {"note": "Its form relaxes to another structure in HSE06.", "r²SCAN": -0.09, "LAK": -0.07, "HSE06": -0.12}, {"r²SCAN": -0.39, "LAK": -0.43, "HSE06": -0.39}, {"member": "cell 3, site 167, O 139 (In3Ga)", "r²SCAN": 0.08, "LAK": 0.07, "HSE06": 0.06}, {"member": "cell 3, site 91, O 83 (InGaZn)", "r²SCAN": 0.05, "LAK": 0.05, "HSE06": 0.07}, {"r²SCAN": 0.44, "LAK": 0.45, "HSE06": 0.45}, {"note": "Its form relaxes to another structure in HSE06.", "r²SCAN": 0.38, "LAK": 0.36, "HSE06": 0.41}, {"member": "cell 4, site 79, O 81 (GaZn3)", "r²SCAN": 0.53, "LAK": 0.52, "HSE06": 0.53}, {"r²SCAN": 0.05, "LAK": 0.05, "HSE06": 0.02}, {"member": "cell 5, site 112, O 163 (In2Zn2)", "note": "Its form leaves a lasting rearrangement of the film.", "r²SCAN": -0.14, "LAK": -0.19}, {"note": "Its form leaves a lasting rearrangement of the film.", "r²SCAN": 0.48, "LAK": 0.46, "HSE06": 0.46}, {"r²SCAN": 0.48, "LAK": 0.48, "HSE06": 0.48}, {"member": "cell 5, site 145, O 147 (In3Zn)", "r²SCAN": 0.14, "LAK": 0.13, "HSE06": 0.16}, {"r²SCAN": 0.01, "LAK": -0.03, "HSE06": -0.03}, {"member": "cell 6, site 118, O 106 (In3)", "note": "Its form leaves a lasting rearrangement of the film.", "r²SCAN": -0.72, "LAK": -0.75, "HSE06": -0.7}, {"note": "Its form leaves a lasting rearrangement of the film.", "LAK": 0.19}, {"member": "cell 6, site 80, O 87 (In2Zn2)", "r²SCAN": -0.56, "LAK": -0.62, "HSE06": -0.61}, {"note": "Its form leaves a lasting rearrangement of the film. Its form relaxes to another structure in HSE06.", "r²SCAN": 0.05, "LAK": 0.05, "HSE06": 0.04}, {"member": "cell 7, site 145, O 89 (In2Ga)", "note": "Its form leaves a lasting rearrangement of the film.", "r²SCAN": -0.1, "LAK": -0.08, "HSE06": -0.06}, {"member": "cell 7, site 154, O 93 (InZn3)", "note": "Its form is shallow in r²SCAN, and may ionise in a larger cell.", "r²SCAN": -0.43, "LAK": -0.51, "HSE06": -0.5}, {"member": "cell 7, site 73, O 148 (InGa2)", "note": "Its form relaxes to another structure in HSE06.", "r²SCAN": 0.68, "LAK": 0.71, "HSE06": 0.7}, {"LAK": 0.12}, {"member": "cell 8, site 125, O 160 (InGaZn)", "r²SCAN": 0.34, "LAK": 0.34, "HSE06": 0.32}, {"r²SCAN": -1.01, "LAK": -1.04, "HSE06": -1.06}, {"member": "cell 8, site 81, O 81 (In3)", "r²SCAN": -0.85, "LAK": -0.84, "HSE06": -0.9}]}, {"quantity": "the Zn 2p shift of the most changed metal within 4 Å at charge +2, with the hole, in eV", "methods_and_checks": ["Plane-wave PAW DFT in VASP 6.6.1, with the potentials In_d, Ga_d_GW, Zn, O and H, at 450 eV, in a periodic amorphous cell of about 72 metal atoms, made self-consistent at the one k-point (¼, ¼, ¼). Each run begins with a rough one in PBEsol, which in a charged cell gives a BRMIX warning, as it starts from neutral atoms. Every run is a single point at a structure that r²SCAN relaxed in our DFT code, in a cell that a learned potential had quenched. A defect's structure is a minimum from a search about one site. It needn't be the lowest there, nor its charge the stable one. Its O are matched to the perfect film's by the least movement, which also names any vacant site, and a distance from the defect is from the nearest of that site and its H. r²SCAN and LAK are meta-GGAs, and HSE06 is a screened hybrid. A shift is a core electron's binding energy, as XPS sees it, less its element's mean in the perfect cell. An initial-state shift has no hole, and is that of the depth of r²SCAN's 1s level, for the metals too. A shift with the hole comes from the cost in total energy of taking an electron from one atom's O 1s, In 3d, Ga 2p or Zn 2p shell and out of the cell, while the valence electrons relax, without spin, and the atoms and the other core electrons are held. That cost less the 1s level's depth is set against its mean over eight O, or two atoms of that metal, drawn at random from the perfect cell, and the difference is added to the initial-state shift. A defect's cell is aligned with the perfect one on the levels of the half of the atoms that lie furthest from the defect. The atoms described are any hydroxyl's O, the nearest metal to any H on metal and, where electrons are trapped, the nearby metal or pair of metals whose spheres gain most s electrons in r²SCAN. Beside an H, those must also match the metals that hold the electrons in our DFT code. If that leaves no O or no metal, the most changed one is added, which is that within 4 Å whose 1s level the defect moves most, up or down. In, Ga and Zn count as bonded to O within 2.65, 2.35 and 2.5 Å, and to H within 2.45, 2.2 and 2.25, and H to O within 1.3. An initial-state shift can have the wrong sign beside a defect: in our first 450 or so defects, r²SCAN's hole added 0.4 to 1.0 eV at a hydroxyl, and took 0.3 to 1.0 eV from a metal with trapped electrons, 0.2 ± 0.1 from a hydride's metal and 0.1 ± 0.2 from an O beside a vacancy. The few drawn atoms leave the zero of the shifts with a hole unsure by about 0.04 eV, or 8% of a shift of 0.5 eV. In five defects' cells, a cutoff of 600 eV or four k-points moved r²SCAN's shifts by at most 0.01 eV, or 2% of their mean size. Between gases, such shifts were within about 5% of those of PySCF with all electrons, though each metal had only two or three gases. No larger cell was tried, and no second code has repeated a film. Against hydroxyls' measured O 1s shifts in eight crystalline hydroxides and oxyhydroxides, r²SCAN's were 14% (0.16 eV) off on average, mostly too small, which passes our bar of 25%. LAK's and HSE06's were 12% off. In amorphous InGaZnO₄, ZnGa₂O₄ and ZnAl₂O₄, seven separations of O 1s from a metal's line, less the same in that metal's own oxide, were 92% (0.23 eV) off in r²SCAN, which misses that bar, though the sources themselves scatter by 0.1 to 0.3 eV. The shifts of metal–metal bonds in GaSe and InSe had the right sign and were 33% too small, but are too few for a test. No shift at a vacancy or a hydride was checked."], "members": [{"note": "Its form leaves a lasting rearrangement of the film.", "r²SCAN": -0.32, "LAK": -0.37}, {"member": "cell 2, site 153, Zn 55 (4 O)", "note": "Its form leaves a lasting rearrangement of the film. Its form lies over another that a wider search found at its site.", "r²SCAN": 0.73, "LAK": 0.8}, {"note": "Its form lies over another that a wider search found at its site.", "r²SCAN": 0.95, "LAK": 1.01, "HSE06": 1.01}, {"member": "cell 3, site 91, Zn 57 (4 O)"}, {"r²SCAN": 0.91, "LAK": 0.9, "HSE06": 0.93}, {"note": "Its form leaves a lasting rearrangement of the film."}, {"LAK": 0.86, "HSE06": 0.83}, {"member": "cell 6, site 118, Zn 70 (3 O)", "note": "Its form leaves a lasting rearrangement of the film.", "r²SCAN": 0.43, "LAK": 0.46, "HSE06": 0.48}, {"member": "cell 6, site 80, Zn 48 (3 O)", "r²SCAN": 0.6, "LAK": 0.63, "HSE06": 0.63}, {"member": "cell 7, site 154, Zn 50 (4 O)", "note": "Its form leaves a lasting rearrangement of the film.", "r²SCAN": 0.67, "LAK": 0.68, "HSE06": 0.71}, {"note": "Its form leaves a lasting rearrangement of the film.", "r²SCAN": 0.62, "LAK": 0.58, "HSE06": 0.67}, {"member": "cell 8, site 125, Zn 67 (4 O)", "LAK": 0.3}]}, {"quantity": "the Zn 2p shift of a metal with a share of the trapped electrons at charge 0, with the hole, in eV", "methods_and_checks": ["Plane-wave PAW DFT in VASP 6.6.1, with the potentials In_d, Ga_d_GW, Zn, O and H, at 450 eV, in a periodic amorphous cell of about 72 metal atoms, made self-consistent at the one k-point (¼, ¼, ¼). Each run begins with a rough one in PBEsol, which in a charged cell gives a BRMIX warning, as it starts from neutral atoms. Every run is a single point at a structure that r²SCAN relaxed in our DFT code, in a cell that a learned potential had quenched. A defect's structure is a minimum from a search about one site. It needn't be the lowest there, nor its charge the stable one. Its O are matched to the perfect film's by the least movement, which also names any vacant site, and a distance from the defect is from the nearest of that site and its H. r²SCAN and LAK are meta-GGAs, and HSE06 is a screened hybrid. A shift is a core electron's binding energy, as XPS sees it, less its element's mean in the perfect cell. An initial-state shift has no hole, and is that of the depth of r²SCAN's 1s level, for the metals too. A shift with the hole comes from the cost in total energy of taking an electron from one atom's O 1s, In 3d, Ga 2p or Zn 2p shell and out of the cell, while the valence electrons relax, without spin, and the atoms and the other core electrons are held. That cost less the 1s level's depth is set against its mean over eight O, or two atoms of that metal, drawn at random from the perfect cell, and the difference is added to the initial-state shift. A defect's cell is aligned with the perfect one on the levels of the half of the atoms that lie furthest from the defect. The atoms described are any hydroxyl's O, the nearest metal to any H on metal and, where electrons are trapped, the nearby metal or pair of metals whose spheres gain most s electrons in r²SCAN. Beside an H, those must also match the metals that hold the electrons in our DFT code. If that leaves no O or no metal, the most changed one is added, which is that within 4 Å whose 1s level the defect moves most, up or down. In, Ga and Zn count as bonded to O within 2.65, 2.35 and 2.5 Å, and to H within 2.45, 2.2 and 2.25, and H to O within 1.3. An initial-state shift can have the wrong sign beside a defect: in our first 450 or so defects, r²SCAN's hole added 0.4 to 1.0 eV at a hydroxyl, and took 0.3 to 1.0 eV from a metal with trapped electrons, 0.2 ± 0.1 from a hydride's metal and 0.1 ± 0.2 from an O beside a vacancy. The few drawn atoms leave the zero of the shifts with a hole unsure by about 0.04 eV, or 8% of a shift of 0.5 eV. In five defects' cells, a cutoff of 600 eV or four k-points moved r²SCAN's shifts by at most 0.01 eV, or 2% of their mean size. Between gases, such shifts were within about 5% of those of PySCF with all electrons, though each metal had only two or three gases. No larger cell was tried, and no second code has repeated a film. Against hydroxyls' measured O 1s shifts in eight crystalline hydroxides and oxyhydroxides, r²SCAN's were 14% (0.16 eV) off on average, mostly too small, which passes our bar of 25%. LAK's and HSE06's were 12% off. In amorphous InGaZnO₄, ZnGa₂O₄ and ZnAl₂O₄, seven separations of O 1s from a metal's line, less the same in that metal's own oxide, were 92% (0.23 eV) off in r²SCAN, which misses that bar, though the sources themselves scatter by 0.1 to 0.3 eV. The shifts of metal–metal bonds in GaSe and InSe had the right sign and were 33% too small, but are too few for a test. No shift at a vacancy or a hydride was checked."], "members": [{"note": "Its form leaves a lasting rearrangement of the film.", "r²SCAN": -0.38, "LAK": -0.43}, {"member": "cell 2, site 153, Zn 65 (3 O)", "note": "Its form leaves a lasting rearrangement of the film. Its form relaxes to another structure in HSE06.", "HSE06": -0.32}, {"member": "cell 3, site 167, Zn 65 (3 O)", "r²SCAN": 0.22, "LAK": 0.2}, {"member": "cell 3, site 91, Zn 70 (2 O)", "r²SCAN": 0.93, "LAK": 0.93, "HSE06": 0.94}, {"LAK": 0.24, "HSE06": 0.24}, {"note": "Its form relaxes to another structure in HSE06.", "r²SCAN": 0.46, "LAK": 0.45, "HSE06": 0.46}, {"member": "cell 4, site 84, Zn 51 (3 O)", "r²SCAN": 0.05, "LAK": 0.04, "HSE06": 0.01}, {"member": "cell 7, site 145, Zn 63 (4 O)", "note": "Its form leaves a lasting rearrangement of the film.", "HSE06": 0.2}, {"r²SCAN": 0.0, "LAK": 0.0, "HSE06": -0.07}, {"r²SCAN": -0.32, "LAK": -0.34, "HSE06": -0.4}, {"member": "cell 8, site 125, Zn 68 (3 O)", "r²SCAN": 0.67, "LAK": 0.67, "HSE06": 0.69}]}, {"quantity": "the Ga 2p shift of the most changed metal within 4 Å at charge +2, with the hole, in eV", "methods_and_checks": ["Plane-wave PAW DFT in VASP 6.6.1, with the potentials In_d, Ga_d_GW, Zn, O and H, at 450 eV, in a periodic amorphous cell of about 72 metal atoms, made self-consistent at the one k-point (¼, ¼, ¼). Each run begins with a rough one in PBEsol, which in a charged cell gives a BRMIX warning, as it starts from neutral atoms. Every run is a single point at a structure that r²SCAN relaxed in our DFT code, in a cell that a learned potential had quenched. A defect's structure is a minimum from a search about one site. It needn't be the lowest there, nor its charge the stable one. Its O are matched to the perfect film's by the least movement, which also names any vacant site, and a distance from the defect is from the nearest of that site and its H. r²SCAN and LAK are meta-GGAs, and HSE06 is a screened hybrid. A shift is a core electron's binding energy, as XPS sees it, less its element's mean in the perfect cell. An initial-state shift has no hole, and is that of the depth of r²SCAN's 1s level, for the metals too. A shift with the hole comes from the cost in total energy of taking an electron from one atom's O 1s, In 3d, Ga 2p or Zn 2p shell and out of the cell, while the valence electrons relax, without spin, and the atoms and the other core electrons are held. That cost less the 1s level's depth is set against its mean over eight O, or two atoms of that metal, drawn at random from the perfect cell, and the difference is added to the initial-state shift. A defect's cell is aligned with the perfect one on the levels of the half of the atoms that lie furthest from the defect. The atoms described are any hydroxyl's O, the nearest metal to any H on metal and, where electrons are trapped, the nearby metal or pair of metals whose spheres gain most s electrons in r²SCAN. Beside an H, those must also match the metals that hold the electrons in our DFT code. If that leaves no O or no metal, the most changed one is added, which is that within 4 Å whose 1s level the defect moves most, up or down. In, Ga and Zn count as bonded to O within 2.65, 2.35 and 2.5 Å, and to H within 2.45, 2.2 and 2.25, and H to O within 1.3. An initial-state shift can have the wrong sign beside a defect: in our first 450 or so defects, r²SCAN's hole added 0.4 to 1.0 eV at a hydroxyl, and took 0.3 to 1.0 eV from a metal with trapped electrons, 0.2 ± 0.1 from a hydride's metal and 0.1 ± 0.2 from an O beside a vacancy. The few drawn atoms leave the zero of the shifts with a hole unsure by about 0.04 eV, or 8% of a shift of 0.5 eV. In five defects' cells, a cutoff of 600 eV or four k-points moved r²SCAN's shifts by at most 0.01 eV, or 2% of their mean size. Between gases, such shifts were within about 5% of those of PySCF with all electrons, though each metal had only two or three gases. No larger cell was tried, and no second code has repeated a film. Against hydroxyls' measured O 1s shifts in eight crystalline hydroxides and oxyhydroxides, r²SCAN's were 14% (0.16 eV) off on average, mostly too small, which passes our bar of 25%. LAK's and HSE06's were 12% off. In amorphous InGaZnO₄, ZnGa₂O₄ and ZnAl₂O₄, seven separations of O 1s from a metal's line, less the same in that metal's own oxide, were 92% (0.23 eV) off in r²SCAN, which misses that bar, though the sources themselves scatter by 0.1 to 0.3 eV. The shifts of metal–metal bonds in GaSe and InSe had the right sign and were 33% too small, but are too few for a test. No shift at a vacancy or a hydride was checked."], "members": [{"member": "cell 4, site 79, Ga 26 (3 O)", "r²SCAN": 1.38, "LAK": 1.36, "HSE06": 1.55}, {"member": "cell 4, site 84, Ga 31 (4 O)", "note": "Its form leaves a lasting rearrangement of the film.", "LAK": 0.5, "HSE06": 0.52}, {"member": "cell 5, site 112, Ga 39 (4 O)", "note": "Its form leaves a lasting rearrangement of the film.", "r²SCAN": 0.63, "LAK": 0.58, "HSE06": 0.68}, {"member": "cell 5, site 122, Ga 31 (4 O)", "r²SCAN": 0.93, "LAK": 0.92, "HSE06": 1.01}, {"member": "cell 5, site 145, Ga 29 (4 O)", "r²SCAN": 0.87, "LAK": 0.85, "HSE06": 0.92}, {"note": "Its form leaves a lasting rearrangement of the film.", "HSE06": 0.34}, {"note": "Its form leaves a lasting rearrangement of the film.", "r²SCAN": 0.54, "LAK": 0.53, "HSE06": 0.54}, {"member": "cell 7, site 73, Ga 29 (4 O)", "note": "Its form leaves a lasting rearrangement of the film. Its form lies over another that a wider search found at its site.", "r²SCAN": 0.8, "LAK": 0.8, "HSE06": 0.82}]}]}